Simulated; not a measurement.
{"formula": "Y5BSe4", "space_group": "I4/m", "property": "Bader charges", "method": {"name": "r²SCAN, with Bader's analysis of the density", "program": "our DFT code", "known_error": "In our tests on over 100 crystals, our DFT code's and VASP's mean charges of an element differed by 0.01 e in the median, and by about 0.3 e at most, in perchlorates, where our DFT code's match a calculation with all the electrons."}, "notes": ["A Bader charge is not an oxidation state: in a salt it's usually smaller, and in an alloy it also counts how the atoms share the space.", "Our own script averages the atoms' charges, and gives any maximum of the density on a bond between two like atoms of a non-metal or metalloid to those atoms.", "Electrons between the atoms, as in an electride, count as an atom's unless the density has a maximum there."], "values": {"mean_charges_e": {"Y": 1.73, "B": -2.47, "Se": -1.54}, "mean_basin_volumes_Å3": {"Y": 15.9, "B": 27.1, "Se": 31.5}}, "structure": {"cell": {"a": 9.043, "c": 5.69}, "sites": [["Y", "2a", 0, 0, 0], ["Y", "8h", 0.2303, 0.4085, 0], ["B", "2b", 0, 0, 0.5], ["Se", "8h", 0.0933, 0.6956, 0]], "relaxed_in": "r²SCAN", "starting_structure": "a calculated one from the Alexandria database"}, "ground_state": {"method": "r²SCAN", "program": "our DFT code", "energy_above_hull_meV_per_atom": 15, "magnetic_order": "none"}, "run_times": {"this_property": ["Our DFT code, r²SCAN single point with Bader charges (10 atoms, 384 k-points): 25 s on 4 vCPUs (AMD EPYC)."]}}